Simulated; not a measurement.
{"material": "amorphous Dy₀.₉Al₀.₁O₀.₉₁N₀.₃₉ on GaN", "family": "amorphous insulators on GaN and silicon carbide", "design": {"channel": "GaN", "host": "Dy", "guest": "Al", "share": 0.1, "nitrogen": 0.3}, "what": "one cell of amorphous Dy₀.₉Al₀.₁O₀.₉₁N₀.₃₉", "formula": "Al4Dy39N17O39", "method": "Quenched from the melt with the learned potential PET-MAD, which also gave the vibrations, and relaxed with its cell in r²SCAN (our DFT code). The gap with vibrations is from one snapshot, so its difference from the gap at rest is noisy. A gap is at Γ. It passes over one filled level for every 20 anions, and up to as many empty ones that are spread over fewer than ten atoms. The optical permittivity is from r²SCAN in VASP.", "check_against_measurements": {"summary": "Barriers for holes were compared with 18 photoemission values from three groups, mostly of simple oxides on GaN. A change of insulator within one group's values was 0.63 eV off, against 1.03 eV for predicting no change, but among the metal oxides alone it was hardly better than predicting no change. Barriers for electrons failed the same check (1.6 eV off, no better than no change), and oxynitrides, the interface's own dipole and the other properties are unchecked.", "properties": {"barrier for holes": {"bar": "missed, with an error in a change of 0.63 eV, where 0.5 was allowed and predicting no change gives 1.03", "least_change_taken_as_resolved": "0.65 eV"}}, "failed": {"barrier for electrons": "an error in a change of 1.63 eV, against a bar of 0.50 and 1.60 for predicting no change"}}, "known_limit": "Against 12 measured cases on GaN and SiC, ten of this method's conduction edges were within about 0.8 eV, as often high as low. MgO's was about 3 eV too low, and that of an oxide of Al and Ti 1.5 eV too high. So a change in the barrier for electrons between insulators was no better than predicting none. Where our DFT code holds a lanthanide's 4f shell in the core, it uses pslibrary's PAW files with an added f projector. That projector was set by agreement with VASP, so a repeat in VASP isn't wholly independent.", "caveats": ["The learned potential treated Dy as Y. DFT has Dy with its 4f shell in the core, so the edges leave out any 4f levels.", "By our own rule, a cell is partly crystallised if its cations' strongest Bragg peak is over half a perfect crystal's. Glassy ones have 0.15 to 0.4 of it, and some lie between.", "The hybrid's gaps of these glasses can miss those of real films by about 2 eV either way. Silica's is 9.9 eV against a measured 8.9 (Afanas'ev and Stesmans, 2000), and MgO's barriers on GaN are 2.3 eV for holes and 0.1 for electrons, against a measured 1.2 and 2.8 (Supardan and colleagues, 2019)."], "quench_ps": 13.8, "partly_crystallised": false, "density_g_cm3": 7.883, "optical_permittivity_zz": 4.541, "gap_ev": {"r2scan": 2.395, "hse06": 3.1, "dielectric_dependent_pbe0": 3.601, "dielectric_dependent_pbe0_with_vibrations": 3.324}, "cations": {"Al": {"anions_around": 4.0, "median_bond_angstrom": 1.807}, "Dy": {"anions_around": 5.641, "median_bond_angstrom": 2.312}}, "largest_force_left_ev_angstrom": 0.04, "structure_from_learned_potential": {"lattice_angstrom": [[11.595, 0.0, 0.0], [0.0, 11.595, 0.0], [0.0, 0.0, 11.595]], "sites_fractional": [["Al", 0.9388, 0.6678, 0.1578], ["Dy", 0.6121, 0.7824, 0.5427], ["Al", 0.0298, 0.2914, 0.1143], ["Dy", 0.251, 0.7531, 0.912], ["Dy", 0.2023, 0.4939, 0.1365], ["O", 0.0719, 0.7145, 0.882], ["O", 0.4285, 0.7515, 0.5159], ["Dy", 0.0396, 0.7965, 0.6936], ["O", 0.6579, 0.6352, 0.6703], ["O", 0.0535, 0.4132, 0.0163], ["O", 0.244, 0.2237, 0.5541], ["N", 0.452, 0.0594, 0.273], ["O", 0.3167, 0.3757, 0.0332], ["Dy", 0.9161, 0.0743, 0.7876], ["O", 0.739, 0.8658, 0.961], ["N", 0.0207, 0.7341, 0.51], ["O", 0.8929, 0.6307, 0.2953], ["O", 0.6012, 0.6241, 0.9513], ["Dy", 0.0762, 0.6031, 0.3759], ["N", 0.0559, 0.1947, 0.788], ["Dy", 0.4073, 0.2732, 0.6586], ["O", 0.7471, 0.6825, 0.4667], ["Al", 0.1301, 0.7929, 0.1742], ["O", 0.2965, 0.2522, 0.3188], ["Dy", 0.6352, 0.0315, 0.6708], ["N", 0.2094, 0.8688, 0.0679], ["Dy", 0.3485, 0.218, 0.1435], ["Dy", 0.2008, 0.5492, 0.6415], ["O", 0.0897, 0.6404, 0.1698], ["O", 0.3244, 0.6116, 0.0305], ["Dy", 0.3753, 0.1134, 0.4418], ["O", 0.5008, 0.3399, 0.1793], ["O", 0.9931, 0.2379, 0.4734], ["Dy", 0.5292, 0.5163, 0.6066], ["N", 0.7454, 0.1746, 0.3563], ["Dy", 0.982, 0.3308, 0.6595], ["Dy", 0.3869, 0.931, 0.1462], ["Dy", 0.6384, 0.013, 0.3169], ["O", 0.0733, 0.4705, 0.5157], ["N", 0.2639, 0.9475, 0.8141], ["Dy", 0.1629, 0.0307, 0.9717], ["O", 0.1934, 0.7842, 0.3154], ["O", 0.7015, 0.0584, 0.1159], ["Dy", 0.7345, 0.5107, 0.0532], ["Dy", 0.8482, 0.8112, 0.3791], ["Dy", 0.1067, 0.8988, 0.4454], ["Dy", 0.8848, 0.3164, 0.3276], ["O", 0.3567, 0.4586, 0.6226], ["Dy", 0.9229, 0.8108, 0.9554], ["N", 0.011, 0.9805, 0.638], ["N", 0.6351, 0.0939, 0.8612], ["Dy", 0.3779, 0.6834, 0.3504], ["O", 0.3143, 0.2056, 0.8098], ["O", 0.0636, 0.3715, 0.2478], ["O", 0.4872, 0.2755, 0.4731], ["N", 0.7139, 0.9394, 0.4937], ["O", 0.1477, 0.2027, 0.0676], ["Dy", 0.6187, 0.7649, 0.1143], ["Dy", 0.4269, 0.0573, 0.8582], ["Dy", 0.1563, 0.3253, 0.417], ["N", 0.8704, 0.6362, 0.0248], ["N", 0.7843, 0.4342, 0.4805], ["O", 0.6033, 0.582, 0.1714], ["O", 0.2378, 0.7256, 0.7074], ["O", 0.4739, 0.7861, 0.2309], ["Dy", 0.6868, 0.2497, 0.1497], ["Dy", 0.6752, 0.7391, 0.8252], ["Dy", 0.889, 0.0304, 0.1595], ["Dy", 0.8289, 0.5767, 0.6067], ["O", 0.7642, 0.4153, 0.2143], ["N", 0.2678, 0.5184, 0.3258], ["O", 0.9742, 0.822, 0.1574], ["Dy", 0.7028, 0.2895, 0.8119], ["N", 0.8964, 0.2175, 0.147], ["N", 0.4526, 0.0708, 0.6392], ["O", 0.3455, 0.0767, 0.0266], ["O", 0.5238, 0.9109, 0.0122], ["N", 0.1116, 0.4507, 0.769], ["Dy", 0.8766, 0.0791, 0.4983], ["Dy", 0.4721, 0.4914, 0.0378], ["Al", 0.6537, 0.9949, 0.9824], ["Dy", 0.7058, 0.5461, 0.3412], ["N", 0.7973, 0.1768, 0.6593], ["O", 0.7327, 0.8553, 0.2383], ["O", 0.8669, 0.7356, 0.7694], ["O", 0.5631, 0.8536, 0.7176], ["N", 0.584, 0.3539, 0.6865], ["O", 0.9659, 0.9974, 0.9708], ["Dy", 0.6765, 0.2805, 0.5213], ["Dy", 0.9844, 0.5361, 0.8823], ["O", 0.6529, 0.3582, 0.9861], ["Dy", 0.1802, 0.3159, 0.8897], ["Dy", 0.3615, 0.8726, 0.6498], ["Dy", 0.4287, 0.3965, 0.344], ["Dy", 0.1847, 0.0895, 0.6789], ["O", 0.2573, 0.9714, 0.5227], ["O", 0.9591, 0.9731, 0.3515], ["O", 0.5246, 0.5468, 0.4155], ["O", 0.8565, 0.4458, 0.7629]]}, "structure_after_r2scan": {"lattice_angstrom": [[11.547, -0.035, -0.225], [-0.035, 11.663, 0.225], [-0.225, 0.225, 11.438]], "sites_fractional": [["Al", 0.9339, 0.6708, 0.1576], ["Dy", 0.6083, 0.7814, 0.5382], ["Al", 0.0281, 0.2867, 0.1109], ["Dy", 0.2521, 0.7576, 0.9141], ["Dy", 0.1969, 0.4905, 0.1369], ["O", 0.0725, 0.7182, 0.8868], ["O", 0.4211, 0.7399, 0.5217], ["Dy", 0.0411, 0.7964, 0.6922], ["O", 0.6535, 0.6338, 0.6717], ["O", 0.0499, 0.4109, 0.0119], ["O", 0.2513, 0.2237, 0.5528], ["N", 0.4517, 0.0595, 0.2764], ["O", 0.3105, 0.3808, 0.0293], ["Dy", 0.917, 0.0799, 0.7882], ["O", 0.7399, 0.8705, 0.9548], ["N", 0.029, 0.7375, 0.5059], ["O", 0.8905, 0.6339, 0.2973], ["O", 0.5912, 0.6253, 0.9468], ["Dy", 0.0753, 0.6036, 0.3768], ["N", 0.0564, 0.1998, 0.781], ["Dy", 0.4099, 0.272, 0.662], ["O", 0.7434, 0.6809, 0.4681], ["Al", 0.1324, 0.7864, 0.1689], ["O", 0.2969, 0.2528, 0.3143], ["Dy", 0.6344, 0.0309, 0.6736], ["N", 0.2123, 0.8703, 0.0679], ["Dy", 0.347, 0.2178, 0.1401], ["Dy", 0.2011, 0.5552, 0.6431], ["O", 0.0851, 0.6367, 0.168], ["O", 0.3226, 0.6152, 0.0427], ["Dy", 0.3761, 0.1148, 0.4441], ["O", 0.5006, 0.341, 0.1739], ["O", 0.999, 0.2347, 0.4764], ["Dy", 0.5194, 0.5186, 0.6113], ["N", 0.7428, 0.1772, 0.3582], ["Dy", 0.9755, 0.3385, 0.648], ["Dy", 0.3914, 0.9298, 0.1499], ["Dy", 0.6408, 0.0144, 0.3135], ["O", 0.0807, 0.4681, 0.5129], ["N", 0.264, 0.9474, 0.8127], ["Dy", 0.1649, 0.0337, 0.9697], ["O", 0.1989, 0.7767, 0.3133], ["O", 0.7005, 0.0595, 0.1148], ["Dy", 0.7284, 0.5118, 0.0517], ["Dy", 0.8482, 0.8119, 0.3856], ["Dy", 0.1146, 0.8947, 0.4294], ["Dy", 0.8882, 0.3121, 0.3263], ["O", 0.3535, 0.4576, 0.6586], ["Dy", 0.9263, 0.8159, 0.9518], ["N", 0.0029, 0.9805, 0.6509], ["N", 0.6325, 0.0974, 0.8584], ["Dy", 0.3804, 0.6767, 0.3499], ["O", 0.312, 0.2052, 0.8116], ["O", 0.0644, 0.3655, 0.2435], ["O", 0.4858, 0.2742, 0.4756], ["N", 0.7164, 0.9355, 0.4904], ["O", 0.1471, 0.2017, 0.0658], ["Dy", 0.622, 0.7657, 0.1158], ["Dy", 0.4262, 0.0575, 0.8601], ["Dy", 0.1619, 0.3286, 0.4156], ["N", 0.8601, 0.6438, 0.022], ["N", 0.8005, 0.4308, 0.4859], ["O", 0.6014, 0.5811, 0.1712], ["O", 0.2378, 0.7281, 0.7133], ["O", 0.4876, 0.7874, 0.2416], ["Dy", 0.6873, 0.2486, 0.1472], ["Dy", 0.6802, 0.7352, 0.8257], ["Dy", 0.8892, 0.0257, 0.1558], ["Dy", 0.8218, 0.5754, 0.6178], ["O", 0.7631, 0.4152, 0.2153], ["N", 0.2682, 0.5114, 0.3296], ["O", 0.9781, 0.8214, 0.1543], ["Dy", 0.7082, 0.2908, 0.8125], ["N", 0.8934, 0.2151, 0.1449], ["N", 0.4507, 0.0676, 0.6435], ["O", 0.3463, 0.0763, 0.0278], ["O", 0.5246, 0.9134, 0.015], ["N", 0.1004, 0.4616, 0.7652], ["Dy", 0.8771, 0.0762, 0.4991], ["Dy", 0.4662, 0.4954, 0.0372], ["Al", 0.6549, 0.9958, 0.9804], ["Dy", 0.7115, 0.5438, 0.3438], ["N", 0.7951, 0.1773, 0.6549], ["O", 0.7407, 0.8596, 0.2333], ["O", 0.8702, 0.7205, 0.764], ["O", 0.5676, 0.8505, 0.713], ["N", 0.5881, 0.3561, 0.6823], ["O", 0.9673, 0.0008, 0.9739], ["Dy", 0.6798, 0.2843, 0.5206], ["Dy", 0.9784, 0.5402, 0.8816], ["O", 0.6565, 0.3577, 0.982], ["Dy", 0.177, 0.3209, 0.8836], ["Dy", 0.3627, 0.8732, 0.6523], ["Dy", 0.4322, 0.3931, 0.338], ["Dy", 0.1814, 0.0912, 0.6764], ["O", 0.2521, 0.9738, 0.5238], ["O", 0.9584, 0.9757, 0.3503], ["O", 0.5272, 0.5405, 0.418], ["O", 0.8505, 0.4411, 0.769]]}, "run_times": ["r²SCAN and HSE06 on the channel's crystal in our DFT code (4 atoms): 11 s on 16 vCPUs (Intel Xeon).", "melt, quench and vibrations of the glass with PET-MAD, 6 runs (99 atoms): 1,153 to 1,555 s each on 4 vCPUs (AMD EPYC).", "r²SCAN relaxation of the glass in our DFT code, 6 runs (99 atoms): 160 to 822 s each on 16 vCPUs (Intel Xeon).", "levels of the glass in our DFT code, once with HSE06 and twice with dielectric-dependent PBE0, 6 runs (99 atoms): 350 to 639 s each on 16 vCPUs (Intel Xeon).", "melt and quench of the insulator on the channel with PET-MAD, 10 runs (284 atoms): 993 to 1,616 s each on 16 vCPUs (AMD EPYC, Intel Xeon).", "r²SCAN relaxation of the stack in our DFT code, 10 runs (374 atoms): 540 to 2,486 s each on 16 vCPUs (Intel Xeon)."]}